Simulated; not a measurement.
{"series": "Ions by the loss of Cp from MCpMe(CO), in the gas", "what_changes": "the central atom, M", "about": "These values are gathered from the members' own records, and the series may have further members that aren't given here. A pair of members is compared in the methods that have both. The methods disagree on it if two put it in opposite orders, each by more than any stated margin, and it's otherwise too close to tell if one is within that margin. Signs are counted likewise. A percentage is null where the mean size is within the margin. Agreement between methods doesn't show that they're right.", "quantities": [{"quantity": "the threshold at 0 K of dissociative attachment, with the electron on what is lost, in eV", "methods_and_checks": ["A threshold is the least energy that an electron has to bring for the parts at rest, with no barrier or resonance calculated, and a negative one means that the step gives out energy. Single points in PySCF, in a triple-zeta basis with diffuse functions (quadruple zeta for CCSD(T)), on ωB97X-D3(BJ) structures, with a shared spin–orbit shift and, unless the value is vertical, zero-point energy. A member may never have been made. Each ion has the lowest form that any start reached. Other isomers weren't searched for, and may lie lower. Thresholds of attachment aren't checked against measurements."], "members": [{"member": "e⁻ + MoCpMe(CO) → MoMe(CO) + Cp⁻", "note": "The methods disagree on the spin of MoCpMe(CO): the singlet is lower in B2GP-PLYP-D3(BJ), by up to 0.05 eV. The relaxed MoCpMe(CO) is taken as the triplet in every method.", "ωB97M-V": 2.11, "PBE0-D3(BJ)": 2.1, "r²SCAN-D4": 2.12, "B2GP-PLYP-D3(BJ)": 2.39, "CCSD(T)": 2.26}, {"member": "e⁻ + FeCpMe(CO) → FeMe(CO) + Cp⁻", "note": "In the reference determinant of B2GP-PLYP-D3(BJ), FeMe(CO) is a mixture of spins (⟨S²⟩ is 4.11, against 3.75 for a pure quartet), which makes B2GP-PLYP-D3(BJ) less sure.", "ωB97M-V": 1.22, "PBE0-D3(BJ)": 1.11, "r²SCAN-D4": 1.5, "B2GP-PLYP-D3(BJ)": 1.12}, {"member": "e⁻ + RuCpMe(CO) → RuMe(CO) + Cp⁻", "ωB97M-V": 1.99, "PBE0-D3(BJ)": 1.91, "r²SCAN-D4": 1.94, "B2GP-PLYP-D3(BJ)": 2.18}], "agreement": {"margin": 0.05, "all methods": {"on_each_member's_sign": {"agree": 3, "disagree": 0}, "on_each_pair's_order": {"agree": 3, "disagree": 0}}, "PBE0-D3(BJ) against ωB97M-V": {"on_each_member's_sign": {"agree": 3, "disagree": 0}, "on_each_pair's_order": {"agree": 3, "disagree": 0}, "mean_difference": -0.0667, "mean_absolute_difference_as_percent_of_the_mean_size": 3.8, "mean_absolute_difference_in_changes_between_members_as_percent_of_their_mean_size": 11.2}, "r²SCAN-D4 against ωB97M-V": {"on_each_member's_sign": {"agree": 3, "disagree": 0}, "on_each_pair's_order": {"agree": 3, "disagree": 0}, "mean_difference": 0.08, "mean_absolute_difference_as_percent_of_the_mean_size": 6.4, "mean_absolute_difference_in_changes_between_members_as_percent_of_their_mean_size": 37.1}, "B2GP-PLYP-D3(BJ) against ωB97M-V": {"on_each_member's_sign": {"agree": 3, "disagree": 0}, "on_each_pair's_order": {"agree": 3, "disagree": 0}, "mean_difference": 0.123, "mean_absolute_difference_as_percent_of_the_mean_size": 10.7, "mean_absolute_difference_in_changes_between_members_as_percent_of_their_mean_size": 42.7}}}, {"quantity": "the threshold at 0 K of dissociative ionisation, in eV", "methods_and_checks": ["A threshold is the least energy that an electron has to bring for the parts at rest, with no barrier or resonance calculated, and a negative one means that the step gives out energy. Single points in PySCF, in a triple-zeta basis with diffuse functions (quadruple zeta for CCSD(T)), on ωB97X-D3(BJ) structures, with a shared spin–orbit shift and, unless the value is vertical, zero-point energy. A member may never have been made. Each ion has the lowest form that any start reached. Other isomers weren't searched for, and may lie lower. The check that follows covers only the members that are marked as within it. On 16 measured thresholds of dissociative ionisation (of halomethanes, three hydrides and three carbonyls), ωB97M-V is off by a mean of 0.25 eV (2.1%), which passes the limit of 3% that was set beforehand, as do its trends."], "members": [{"member": "e⁻ + MoCpMe(CO) → MoMe(CO)⁺ + Cp + 2 e⁻", "note": "The methods disagree on the spin of MoCpMe(CO): the singlet is lower in B2GP-PLYP-D3(BJ), by up to 0.05 eV. The relaxed MoCpMe(CO) is taken as the triplet in every method. CCSD(T) is unsure, since its triples move it by 0.71 eV for this value.", "ωB97M-V": 10.68, "PBE0-D3(BJ)": 10.72, "r²SCAN-D4": 10.76, "B2GP-PLYP-D3(BJ)": 11.03, "CCSD(T)": 10.98}, {"member": "e⁻ + FeCpMe(CO) → FeMe(CO)⁺ + Cp + 2 e⁻", "ωB97M-V": 10.23, "PBE0-D3(BJ)": 10.24, "r²SCAN-D4": 10.92, "B2GP-PLYP-D3(BJ)": 10.55}, {"member": "e⁻ + RuCpMe(CO) → RuMe(CO)⁺ + Cp + 2 e⁻", "ωB97M-V": 11.17, "PBE0-D3(BJ)": 11.12, "r²SCAN-D4": 11.18, "B2GP-PLYP-D3(BJ)": 11.66}], "agreement": {"margin": 0.05, "all methods": {"on_each_member's_sign": {"agree": 3, "disagree": 0}, "on_each_pair's_order": {"agree": 2, "disagree": 1}}, "PBE0-D3(BJ) against ωB97M-V": {"on_each_member's_sign": {"agree": 3, "disagree": 0}, "on_each_pair's_order": {"agree": 3, "disagree": 0}, "mean_difference": 0.0, "mean_absolute_difference_as_percent_of_the_mean_size": 0.3, "mean_absolute_difference_in_changes_between_members_as_percent_of_their_mean_size": 9.6}, "r²SCAN-D4 against ωB97M-V": {"on_each_member's_sign": {"agree": 3, "disagree": 0}, "on_each_pair's_order": {"agree": 2, "disagree": 1}, "mean_difference": 0.26, "mean_absolute_difference_as_percent_of_the_mean_size": 2.4, "mean_absolute_difference_in_changes_between_members_as_percent_of_their_mean_size": 72.3}, "B2GP-PLYP-D3(BJ) against ωB97M-V": {"on_each_member's_sign": {"agree": 3, "disagree": 0}, "on_each_pair's_order": {"agree": 3, "disagree": 0}, "mean_difference": 0.387, "mean_absolute_difference_as_percent_of_the_mean_size": 3.6, "mean_absolute_difference_in_changes_between_members_as_percent_of_their_mean_size": 18.1}}}, {"quantity": "the threshold at 0 K of dissociative attachment, with the electron on what remains, in eV", "methods_and_checks": ["A threshold is the least energy that an electron has to bring for the parts at rest, with no barrier or resonance calculated, and a negative one means that the step gives out energy. Single points in PySCF, in a triple-zeta basis with diffuse functions (quadruple zeta for CCSD(T)), on ωB97X-D3(BJ) structures, with a shared spin–orbit shift and, unless the value is vertical, zero-point energy. A member may never have been made. Each ion has the lowest form that any start reached. Other isomers weren't searched for, and may lie lower. Thresholds of attachment aren't checked against measurements."], "members": [{"member": "e⁻ + MoCpMe(CO) → MoMe(CO)⁻ + Cp", "note": "The methods disagree on the spin of MoCpMe(CO): the singlet is lower in B2GP-PLYP-D3(BJ), by up to 0.05 eV. The relaxed MoCpMe(CO) is taken as the triplet in every method. The methods disagree on the spin of MoMe(CO)⁻: the triplet is lower in r²SCAN-D4 and B2GP-PLYP-D3(BJ), by up to 0.07 eV. The relaxed MoMe(CO)⁻ is taken as the quintet in every method. Its own record has more doubts.", "ωB97M-V": 3.09, "PBE0-D3(BJ)": 2.89, "r²SCAN-D4": 2.84, "B2GP-PLYP-D3(BJ)": 3.42, "CCSD(T)": 3.09}, {"member": "e⁻ + FeCpMe(CO) → FeMe(CO)⁻ + Cp", "note": "In ωB97M-V, FeMe(CO)⁻ is a mixture of spins (⟨S²⟩ is 2.58, against 2.00 for a pure triplet), and no energy is corrected for that.", "ωB97M-V": 2.11, "PBE0-D3(BJ)": 1.99, "r²SCAN-D4": 2.22, "B2GP-PLYP-D3(BJ)": 2.62}, {"member": "e⁻ + RuCpMe(CO) → RuMe(CO)⁻ + Cp", "note": "The methods disagree on the spin of RuMe(CO)⁻: the singlet is lower in B2GP-PLYP-D3(BJ), by up to 0.23 eV. The relaxed RuMe(CO)⁻ is taken as the triplet in every method.", "ωB97M-V": 2.65, "PBE0-D3(BJ)": 2.48, "r²SCAN-D4": 2.47, "B2GP-PLYP-D3(BJ)": 2.8}], "agreement": {"margin": 0.05, "all methods": {"on_each_member's_sign": {"agree": 3, "disagree": 0}, "on_each_pair's_order": {"agree": 3, "disagree": 0}}, "PBE0-D3(BJ) against ωB97M-V": {"on_each_member's_sign": {"agree": 3, "disagree": 0}, "on_each_pair's_order": {"agree": 3, "disagree": 0}, "mean_difference": -0.163, "mean_absolute_difference_as_percent_of_the_mean_size": 6.2, "mean_absolute_difference_in_changes_between_members_as_percent_of_their_mean_size": 8.2}, "r²SCAN-D4 against ωB97M-V": {"on_each_member's_sign": {"agree": 3, "disagree": 0}, "on_each_pair's_order": {"agree": 3, "disagree": 0}, "mean_difference": -0.107, "mean_absolute_difference_as_percent_of_the_mean_size": 6.9, "mean_absolute_difference_in_changes_between_members_as_percent_of_their_mean_size": 36.7}, "B2GP-PLYP-D3(BJ) against ωB97M-V": {"on_each_member's_sign": {"agree": 3, "disagree": 0}, "on_each_pair's_order": {"agree": 3, "disagree": 0}, "mean_difference": 0.33, "mean_absolute_difference_as_percent_of_the_mean_size": 12.6, "mean_absolute_difference_in_changes_between_members_as_percent_of_their_mean_size": 36.7}}}]}